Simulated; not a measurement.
{"formula": "Sc2MgAu4In", "space_group": "R-3m", "property": "electric field gradients and quadrupole couplings", "method": {"name": "r²SCAN", "program": "dft", "known_error": "These runs use's own PAW data, which differ from the ground state's."}, "notes": ["The gradients are for atoms at rest. Vzz is the tensor's principal value of largest size. A coupling is the size of eQVzz/h, for the isotope's tabulated quadrupole moment Q (Stone, IAEA, INDC(NDS)-0833, 2021). A site's number counts its element's sites in the structure's order.", "Spin–orbit coupling is left out, which can move the gradients at and beside Au and In. In our tests it moved some heavy elements' by next to nothing, and Bi's in Bi₂Se₃ by over half."], "caution": "Some of these results are doubtful; see the notes after them.", "structure": {"cell": {"a": 4.726, "c": 23.285}, "sites": [["Sc", "6c", 0, 0, 0.2482], ["Mg", "3a", 0, 0, 0], ["Au", "6c", 0, 0, 0.1198], ["Au", "6c", 0, 0, 0.3703], ["In", "3b", 0, 0, 0.5]], "relaxed_in": "r²SCAN", "starting_structure": "a calculated one from the Alexandria database"}, "values": {"sites": {"Sc": {"Vzz_1e21_V_per_m2": 0.3, "asymmetry": 0.0, "isotope": "45Sc", "quadrupole_coupling_size_MHz": 1.57, "highest_NQR_line_MHz": 0.337}, "Mg": {"Vzz_1e21_V_per_m2": -0.39, "asymmetry": 0.0, "isotope": "25Mg", "quadrupole_coupling_size_MHz": 1.9, "highest_NQR_line_MHz": 0.569}, "Au1": {"Vzz_1e21_V_per_m2": -0.05, "asymmetry": 0.0, "Vzz_axis": "along c (along its bonds to Mg and Sc)", "isotope": "197Au", "quadrupole_coupling_size_MHz": 0.606, "highest_NQR_line_MHz": 0.303}, "Au2": {"Vzz_1e21_V_per_m2": 0.89, "asymmetry": 0.0, "Vzz_axis": "along c (along its bonds to In and Sc)", "isotope": "197Au", "quadrupole_coupling_size_MHz": 11.7, "highest_NQR_line_MHz": 5.86}, "In": {"Vzz_1e21_V_per_m2": 2.09, "asymmetry": 0.0, "isotope": "115In", "quadrupole_coupling_size_MHz": 38.9, "highest_NQR_line_MHz": 6.49}}}, "ground_state": {"method": "r²SCAN", "program": "dft", "energy_above_hull_meV_per_atom": 17, "magnetic_order": "none"}, "notes_on_the_results": {"notes": ["At Au2, a coarser mesh of k-points changes the gradient by 7%.", "By Löwdin's projections in the DFT code, Au1's d orbitals hold 9.65 electrons, and dxy + dx²−y² − (dxz + dyz)/2 − dz² is −0.03, with z along the axis of Vzz; Au2's d orbitals hold 9.70 electrons, and dxy + dx²−y² − (dxz + dyz)/2 − dz² is +0.03, with z along the axis of Vzz. These counts move charge from anions to cations, so they compare only between sites with like neighbours, and to about 0.03 electron. A positive imbalance makes Vzz more positive, but uneven p orbitals, which aren't counted, often outweigh it.", "The gradient at Au1 and Au2 is less sure than the known error says. Those of linear gold(I) were 11 to 38% too small, and those of square-planar gold(III) up to 1.9 mm/s off, most of all where the measured one is near zero.", "At Sc, Mg and In, a coarser mesh of k-points may change the gradient by up to a quarter, or by 0.04 × 10²¹ V/m² where it is small."]}, "run_times": {"this_property": ["r²SCAN single point with electric field gradients (8 atoms, 2,916 k-points): 42 s on 4 vCPUs (Intel Xeon).", "r²SCAN single point with electric field gradients on a coarser k-mesh as a check (8 atoms, 1,372 k-points): 54 s on 4 vCPUs (Intel Xeon).", "r²SCAN single point (8 atoms, 784 k-points): 26 s on 4 vCPUs (AMD EPYC).", "Together these used 8.1 vCPU-minutes."]}}